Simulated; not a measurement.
{"formula": "Os", "space_group": "P6_3/mmc", "property": "the elastic constants, and the bulk, shear and Young's moduli", "method": {"name": "small strains, starting from the crystal as relaxed in optB88-vdW", "program": "VASP 6.6.1", "run_in": "optB88-vdW", "as_run": ["VASP strained the relaxed crystal, in optB88-vdW."], "in_general": "The cell is strained slightly along each independent direction, its atoms are relaxed, and the elastic constants are read from the stresses, in the ground state's own method and magnetic order. The moduli are Hill's means for a dense polycrystal at 0 K. They say how a perfect crystal gives at first, and nothing of when it yields or breaks. Our DFT code, VASP or ABINIT gives the forces and stresses, and our own scripts fit the constants to them. Outside our DFT code they also relax the atoms, and they correct VASP's stress for its cutoff."}, "notes": ["VASP strained the relaxed crystal, in optB88-vdW."], "structure": {"cell": {"a": 2.76, "c": 4.353}, "sites": [["Os", "2c", "1/3", "2/3", 0.25]], "relaxed_in": "optB88-vdW", "starting_structure": "a measured one from the Crystallography Open Database"}, "values": {"bulk_modulus_in_GPa": 394, "shear_modulus_in_GPa": 252, "Young's_modulus_in_GPa": 623}, "notes_on_the_results": {"notes": ["Elastic constants in GPa (atoms relaxed under strains of about 2%, x along a and y in the plane of a and b): C₁₁ = 714, C₁₂ = 221, C₁₃ = 220, C₃₃ = 803, C₄₄ = 245.", "A polycrystal, by Hill's mean: bulk modulus 394 GPa, shear modulus 252 GPa, Young's modulus 623 GPa, Poisson's ratio 0.24."]}, "run_times": {"this_calculation": ["The learned potential PET-OMat, finite-difference Hessian to precondition DFT's relaxation, 4 runs (2 atoms): 1 to 10 s each on 4 vCPUs (AMD EPYC), summing to 21 s.", "VASP, optB88-vdW relaxation in a fixed cell for the elastic constants, 4 runs (2 atoms, 15,979 k-points): from 56 s (1 step) to 8.2 min (2 steps) on 16 vCPUs, summing to 15 min.", "Together these used 4.1 vCPU-hours."]}}